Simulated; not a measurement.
{"formula": "YbB4O7", "space_group": "Pmn2_1", "property": "orbital make-up of the electronic states", "method": {"name": "r²SCAN, with Löwdin's projections of the states", "program": "our DFT code", "known_error": "In our tests on 61 crystals, our DFT code and VASP agreed within 0.05 eV on a centre and 1 point on a share nine times in ten, but another choice of orbitals often changes a share by 10 to 60% of itself, and typically moves a centre by 0.1 eV, or by 0.3 for an early metal's d and 0.7 for a metal's p."}, "notes": ["Our DFT code projects the states on free atoms' orbitals, made orthogonal by Löwdin's method, and our own script averages over energy, so counts and shares are approximate.", "A shell's centre is the mean energy of the middle 80% of its filled states, over all its element's atoms, and its marks are the means around their 10% and 90% points. Its count includes its share of the bonds, so a formally empty shell has one too.", "Energies are from the valence-band top, and states are counted down to −12 eV. A shell may have gaps between its marks, so its centre is a mean and needn't be a level. Weight in a distant band can pull a mark far out, and the centre too.", "The shares of the highest filled and the lowest empty state are means over any states that are degenerate with them. Those within 0.3 eV can differ, since a flatter band nearby can outweigh that state.", "The d shell of Yb is wide enough to take in part of the neighbours' states, so its weight in the filled states can be too high.", "These states are calculated without spin–orbit coupling, which would split Yb 4f.", "The remaining notes are on the crystal's structure and ground state.", "r²SCAN binds trivalent Yb too weakly, by about 0.6 eV for each Yb atom beyond its usual error, and divalent YbCl₂ by 0.4, in our tests against measurement.", "r²SCAN puts ytterbium's filled 4f states too high, so the real gap may be much wider than r²SCAN's.", "With spin–orbit coupling a gap in r²SCAN is usually too narrow, so it needn't be nearer the real one than the gap without."], "caution": "Some of these results are doubtful; see the notes after them.", "values": {"filled_shells": {"Yb 5d": {"electrons_per_atom": 0.6, "centre_eV": -7.65, "lower_mark_eV": -9.9, "upper_mark_eV": -6.0}, "Yb 4f": {"electrons_per_atom": 14.0, "centre_eV": -0.04, "lower_mark_eV": -0.1, "upper_mark_eV": 0.0}, "B 2p": {"electrons_per_atom": 0.7, "centre_eV": -10.23, "lower_mark_eV": -11.7, "upper_mark_eV": -7.5}, "O 2p": {"electrons_per_atom": 3.9, "centre_eV": -7.93, "lower_mark_eV": -10.9, "upper_mark_eV": -6.0}}, "shares_within_0.3_eV_of_the_valence_band_top_percent": {"Yb 4f": 99}, "shares_within_0.3_eV_of_the_conduction_band_bottom_percent": {"Yb 5d": 33, "O 2p": 3, "B 2p": 3, "the rest": 62}, "shares_of_the_highest_filled_state_percent": {"Yb 4f": 99, "O 2p": 1}, "shares_of_the_lowest_empty_state_percent": {"Yb 5d": 22, "O 2p": 1, "B 2p": 1, "the rest": 76}}, "structure": {"cell": {"a": 10.601, "b": 4.377, "c": 4.199}, "sites": [["Yb", "2a", 0, 0.2024, 0], ["B", "4b", 0.1207, 0.6734, 0.4838], ["B", "4b", 0.2492, 0.822, 0.0067], ["O", "2a", 0, 0.782, 0.5935], ["O", "4b", 0.1339, 0.723, 0.1438], ["O", "4b", 0.1384, 0.353, 0.56], ["O", "4b", 0.2248, 0.8636, 0.6478]], "relaxed_in": "r²SCAN", "starting_structure": "a calculated one from the Alexandria database"}, "ground_state": {"method": "r²SCAN", "program": "our DFT code", "energy_above_hull_meV_per_atom": 0, "magnetic_order": "none"}, "notes_on_the_results": {"notes": ["What a shell has below the lowest energy that is counted, as in the 2s bands of N, O and F, is left out, so its count can be short. That limit may run through a band here, so the marks and centres of B 2p and O 2p may depend on it.", "The rest of the states lies in shells that aren't named, such as most elements' outer s, or in no orbital, as between the atoms. At the conduction-band bottom it is so large that the named shells are a poor description. Most metals' empty p shells aren't projected on, so their neighbours' counts and shares take in part of that weight."]}, "run_times": {"this_property": ["Our DFT code, r²SCAN single point with density of states (24 atoms, 108 k-points, 1,014-point k-mesh for the density of states): 64 s on 16 vCPUs (Intel Xeon)."]}}